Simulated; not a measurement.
{"formula": "BaPtAgSn2", "space_group": "P4/nmm", "property": "Mössbauer parameters", "of": {"nucleus": "119Sn"}, "method": {"name": "r²SCAN", "program": "dft", "known_error": "In our tests its isomer shifts missed 27 measured ones by 0.12 mm/s on average, and its splittings were typically a quarter off, and too large for tin(II)."}, "notes": ["The parameters are for atoms at rest. Velocities are for the γ ray of 23.87 keV. The splitting has the sign of eQVzz, for the excited level's tabulated quadrupole moment Q of −132 mb (Stone, IAEA, INDC(NDS)-0833, 2021). A site's number counts its element's sites in the structure's order.", "The isomer shift is against CaSnO₃ or SnO₂, from the density at the nucleus by a straight line that is fitted to the measured shifts of 27 sites. How well it ranks similar crystals hasn't been tested.", "Spin–orbit coupling is left out, which can move the gradients at and beside Pt and Sn. In our tests it moved some heavy elements' by next to nothing, and Bi's in Bi₂Se₃ by over half."], "values": {"sites": {"Sn1": {"isomer_shift_mm_per_s": 1.81, "quadrupole_splitting_mm_per_s": 0.59, "Vzz_1e21_V_per_m2": -7.06, "asymmetry": 0, "Vzz_axis": "along c"}, "Sn2": {"isomer_shift_mm_per_s": 1.99, "quadrupole_splitting_mm_per_s": -0.2, "Vzz_1e21_V_per_m2": 2.39, "asymmetry": 0, "Vzz_axis": "along c (towards a neighbouring Pt)"}}, "mean_isomer_shift_mm_per_s": 1.9}, "structure": {"origin_choice": 2, "cell": {"a": 4.808, "c": 10.966}, "sites": [["Ba", "2c", 0.25, 0.25, 0.2496], ["Pt", "2c", 0.25, 0.25, 0.6161], ["Ag", "2a", 0.75, 0.25, 0], ["Sn", "2b", 0.75, 0.25, 0.5], ["Sn", "2c", 0.25, 0.25, 0.8611]], "relaxed_in": "r²SCAN", "starting_structure": "a guess, made by putting other elements into another crystal's structure, and relaxing or resizing it with learned potentials"}, "ground_state": {"method": "r²SCAN", "program": "dft", "energy_above_hull_meV_per_atom": 0, "magnetic_order": "none"}, "notes_on_the_results": {"notes": ["By Löwdin's projections, Sn1's valence shell holds 1.41 s and 2.64 p electrons, of which the p orbital along the axis of Vzz holds 0.96 electrons, and the two across it 0.84 each on average; Sn2's valence shell holds 1.49 s and 3.03 p electrons, of which the p orbital along the axis of Vzz holds 0.96 electrons, and the two across it 1.03 each on average. These counts move charge from anions to cations, so they compare only between sites with like neighbours, and to about 0.03 electron. In our tests an imbalance of under 0.2 electron followed the gradient poorly. In a few test crystals an s electron was worth about +3.6 mm/s of shift, and a p electron −0.4."]}, "run_times": {"this_property": ["r²SCAN single point with electric field gradients (10 atoms, 1,568 k-points): 18 s on 16 vCPUs (AMD EPYC).", "r²SCAN single point with electric field gradients (10 atoms, 726 k-points): 35 s on 4 vCPUs (AMD EPYC).", "r²SCAN single point (10 atoms, 384 k-points): 35 s on 4 vCPUs (AMD EPYC).", "Together these used 9.5 vCPU-minutes."]}}